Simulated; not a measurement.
{"formula": "SmNbO4", "space_group": "C2/c", "property": "relaxed structure and ground state", "method": {"name": "r²SCAN+D3", "program": "our DFT code", "in_general": "The crystal is relaxed with density functional theory in our DFT code, a plane-wave PAW code, using r²SCAN+D3, with spin. That is r²SCAN, a meta-GGA functional, with the D3(BJ) correction for dispersion forces. DFT starts from a learned potential's guess (PET-MAD or PET-OMat) where that lies near the starting structure, and from the starting structure too where the guess goes far. A few collinear magnetic orders are tried wherever a moment survives, and the relaxation keeps the starting symmetry unless such an order lowers it. All this is at 0 K, for perfectly ordered crystals, without zero-point energy, spin–orbit coupling or a Hubbard U. D3 adds an attraction between pairs of atoms, whose strength goes by their elements and their numbers of neighbours. It is used with Becke–Johnson damping and without its three-body term. D4 has one, but its pair terms differ too, since they depend on charges and have other fitted numbers. In the binding between layers, chains or molecules, that difference outweighed the triples in about half of 38 crystals that we compared. For some elements the pairs' strength can change abruptly with the number of neighbours, which put steps of up to 75 meV per atom in the energies of their measured crystals as we scaled the cells. Such steps turned up with Cr, Mn, Fe, Co, Ni, Ge, Mo, Tc, Ru, Pd, In, Sn, W, Re, Tl and Pb, though seldom with some of them.", "caveats": ["Holding 4f in the core leaves false steps in formation energy. Beyond La's own error against measurement, our sesquioxides in plain r²SCAN are bound too weakly by 0.4 eV for each Pr, 0.25 for Nd and 0.1 for Sm, and too strongly by up to 0.1 for Tb to Er and 0.2 for Tm.", "The steps are smaller in alloys. The energy above competing phases mostly cancels these steps. A frozen 4f shell overstates the lanthanides' contraction. In our r²SCAN tests against measured cells, insulators' volumes were typically 2% too large with Pr or Nd and 1 to 2% too small with Dy to Tm, against 0.5% too large with Y, La or Lu.", "Our PAW files hold the 4f electrons of Sm in the core, as those of a trivalent ion, so its 4f moments and levels are left out unless a method treats that shell by name."]}, "notes": ["Sm is calculated as trivalent, with its 4f electrons held in the core, so their moment and levels are left out. Its PAW file is pslibrary's, regenerated by Quantum ESPRESSO 7.5's atomic code with an added f projector that was set by agreement with VASP.", "Holding 4f in the core leaves false steps in formation energy. Beyond La's own error against measurement, our sesquioxides in plain r²SCAN are bound too weakly by 0.4 eV for each Pr, 0.25 for Nd and 0.1 for Sm, and too strongly by up to 0.1 for Tb to Er and 0.2 for Tm. Gd's and Lu's, with 4f in the valence, are 0.15 and 0.2 too weak on that scale. The steps are smaller in alloys. The energy above competing phases mostly cancels these steps. A frozen 4f shell overstates the lanthanides' contraction. In our r²SCAN tests against measured cells, insulators' volumes were typically 2% too large with Pr or Nd and 1 to 2% too small with Dy to Tm, against 0.5% too large with Y, La or Lu."], "values": {"volume_Å3_per_atom": 12.81, "density_g_per_cm3": 6.64, "band_gap_eV": 4.17, "least_direct_gap_eV": 4.31, "magnetic_order_without_4f_moments": "none"}, "structure": {"cell": {"a": 7.17, "b": 11.15, "c": 5.133, "beta": 131.49}, "sites": [["Sm", "4e", 0, 0.1288, 0.25], ["Nb", "4e", 0, 0.6067, 0.25], ["O", "8f", 0.1555, 0.2911, 0.6611], ["O", "8f", 0.243, 0.4675, 0.1949]], "relaxed_in": "r²SCAN+D3", "starting_structure": "a calculated one from the Materials Project", "before_relaxation": {"space_group": "C2/c", "cell": {"a": 7.21, "b": 11.226, "c": 5.167, "beta": 131.41}, "sites": [["Sm", "4e", 0, 0.1289, 0.25], ["Nb", "4e", 0, 0.606, 0.25], ["O", "8f", 0.1562, 0.2908, 0.6606], ["O", "8f", 0.2443, 0.4679, 0.1991]]}}, "notes_on_the_results": {"notes": ["Relaxed SmNbO₄: space group C2/c, 12 atoms in the primitive cell, 12.81 Å³ per atom, 6.64 g/cm³", "Neighbours: Sm has 8 O at 2.37 to 2.45 Å. Nb has 6 O (2 at 1.85, 2 at 1.91 and 2 at 2.48 Å) [2 more O at 3.09 Å]. O1 has 1 Nb at 1.85 Å and 2 Sm at 2.37 and 2.42 Å. O2 has 2 Nb at 1.91 and 2.48 Å and 2 Sm at 2.39 and 2.45 Å. The shortest Nb–Nb distance is 3.50 Å, Sm–Nb 3.59 Å and Sm–Sm 3.82 Å.", "Formation energy: −3.460 eV per atom, from rhombohedral Sm (space group R-3m), bcc Nb (space group Im-3m) and O₂ molecules.", "Magnetism: no moments survive from a start with parallel spins. Sm's 4f moment is left out, since its 4f electrons are held in the core.", "Band gap (r²SCAN+D3): 4.17 eV, indirect, from Γ to the zone-boundary point k = (0, 1, 0). The least direct gap is 4.31 eV, at the zone-boundary point k = (0, 1, 0). Here k is in the reciprocal axes of the conventional cell."]}, "run_times": {"this_calculation": ["The learned potential PET-OMat, first guess at the structure, which DFT may not use (12 atoms): 9 s on 4 vCPUs (AMD EPYC).", "Our DFT code, r²SCAN+D3 single point, 2 runs (12 atoms): 6 s (60 k-points, spin-polarised) and 9 s (256 k-points) on 4 vCPUs (AMD EPYC).", "Our DFT code, r²SCAN+D3 relaxation (12 atoms, 60 k-points, 8 steps): 10 s on 4 vCPUs (AMD EPYC).", "Our DFT code, r²SCAN+D3 single point with band energies (12 atoms, 60 k-points, bands at 110 k-points): 5 s on 16 vCPUs (AMD EPYC).", "Our DFT code, r²SCAN+D3 single point with band energies (12 atoms, 60 k-points, bands at 10 k-points): 5 s on 4 vCPUs (AMD EPYC).", "s-dftd3, D3 dispersion energies at several volumes (12 atoms): 1 s on 4 vCPUs (Intel Xeon).", "Together these used 4.0 vCPU-minutes."]}}